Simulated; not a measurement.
{"formula": "CaCo2(PO4)2", "space_group": "P-1", "property": "relaxed structure and formation energy", "method": {"name": "r²SCAN+U (U = 2.3 eV on Co)", "program": "dft", "known_error": "On oxides and halides with a U in our tests, it missed measured formation enthalpies by 0.03 eV per atom and volumes by 1% on average. Its competing phases and elements may have used any of our builds. Put on one zero, their energies agreed within 0.13 meV per atom in nine of ten, but about one magnetic run in fifty ended in another state."}, "notes": ["A learned potential took the relaxation's first steps, and DFT finished it. No distortion of lower symmetry was looked for, except any that an order of spins or orbitals brings, so the crystal may be unstable against one.", "The hull is built from a list of measured and predicted phases of these elements, in the same method. Most of those were relaxed by a learned potential and then loosely by DFT, which in a few left the potential's cell as it was.", "The energies of the metals with a U, and of O₂, F₂ and Cl₂, each have a shift that is fitted to measured formation enthalpies.", "A label such as Co1 counts that element's sites, in the structure's order.", "The formation energy is relative to fcc Ca, Co's fitted energy, black P (measured enthalpies usually start from red P or else from white P, which lies higher) and O₂'s fitted energy.", "In our tests on oxides, the gap in r²SCAN with a U missed measured ones by 0.5 eV on average, and was about as often too wide as too narrow.", "r²SCAN+U can choose the wrong magnetic order, or give one to a crystal that really has none."], "caution": "Some of these results are doubtful; see the notes after them.", "values": {"formation_energy_eV_per_atom": -2.441, "energy_above_hull_meV_per_atom": 0, "band_gap_eV": 3.68, "gap_is_direct": false, "least_direct_gap_eV": 3.93, "density_g_per_cm3": 3.48, "volume_Å3_per_atom": 12.78, "magnetic_order": "ferrimagnetic", "kind_of_order_is_decided_in_this_method": true, "net_moment_μB_per_formula_unit": 0.0, "dimensions_of_bonding": 3, "is_polar": false, "nearest_neighbours_Å": {"P–O": 1.51, "Co–O": 1.94, "Ca–O": 2.33}, "neighbours": {"Ca": "8 O (7 at 2.33 to 2.54 and 1 at 2.99 Å)", "Co1": "4 O at 1.94 to 2.01 Å [CoO₄ tetrahedron, angles 103 to 120°]", "Co2": "5 O (4 at 1.97 to 2.02 and 1 at 2.49 Å)", "P1 and P2": "4 O at 1.51 to 1.57 Å", "O1, O2, O6 and O8": "1 P at 1.53 to 1.55 Å, 1 Co at 1.94 to 1.99 Å (P–O–Co 118 to 131°) and 1 Ca at 2.37 to 2.52 Å", "O3": "1 P at 1.53 Å, 2 Ca at 2.42 and 2.54 Å and 1 Co at 2.49 Å", "O4 and O7": "1 P at 1.57 Å and 2 Co at 1.97 to 2.02 Å", "O5": "1 P at 1.51 Å and 2 Ca at 2.33 and 2.99 Å"}, "shortest_distances_of_other_pairs_Å": {"Co–P": 2.77, "Co–Co": 3.05, "Ca–P": 3.1, "Ca–Co": 3.63, "Ca–Ca": 4.0}, "lowest_mixture_of_other_formulas": [{"formula": "Co3(PO4)2", "space_group": "P2_1/c", "share_of_atoms": 0.667, "formation_energy_eV_per_atom": -2.041, "structure_is_from": "the Materials Project"}, {"formula": "Ca3(PO4)2", "space_group": "R3", "share_of_atoms": 0.333, "formation_energy_eV_per_atom": -3.229, "structure_is_from": "the Materials Project"}], "energy_above_that_mixture_meV_per_atom": -4}, "structure": {"cell": {"a": 4.979, "b": 8.469, "c": 8.99, "alpha": 113.88, "beta": 102.62, "gamma": 94.56}, "sites": [["Ca", "2i", 0.2252, 0.2327, 0.0563], ["Co", "2i", 0.1582, 0.4203, 0.7153], ["Co", "2i", 0.3742, 0.1088, 0.4128], ["P", "2i", 0.1114, 0.7831, 0.696], ["P", "2i", 0.3149, 0.7059, 0.1772], ["O", "2i", 0.0073, 0.381, 0.2891], ["O", "2i", 0.0067, 0.3313, 0.8558], ["O", "2i", 0.0341, 0.9418, 0.8278], ["O", "2i", 0.0543, 0.2272, 0.4785], ["O", "2i", 0.3826, 0.7516, 0.0421], ["O", "2i", 0.4263, 0.7944, 0.71], ["O", "2i", 0.4353, 0.8667, 0.3549], ["O", "2i", 0.4345, 0.5499, 0.1948]], "relaxed_in": "r²SCAN+U (U = 2.3 eV on Co)", "before_relaxation": {"source": "a guess, made by putting other elements into another crystal's structure, and relaxing or resizing it with learned potentials", "space_group": "P-1", "cell": {"a": 4.996, "b": 8.473, "c": 9.016, "alpha": 113.6, "beta": 102.49, "gamma": 94.19}, "sites": [["Ca", "2i", 0.2261, 0.235, 0.0532], ["Co", "2i", 0.154, 0.4151, 0.7077], ["Co", "2i", 0.3861, 0.111, 0.4146], ["P", "2i", 0.1064, 0.7846, 0.7007], ["P", "2i", 0.3166, 0.7069, 0.1807], ["O", "2i", 0.0015, 0.3791, 0.2801], ["O", "2i", 0.0044, 0.333, 0.8522], ["O", "2i", 0.0312, 0.9422, 0.832], ["O", "2i", 0.0688, 0.2295, 0.4728], ["O", "2i", 0.3832, 0.7552, 0.0479], ["O", "2i", 0.4172, 0.7961, 0.7085], ["O", "2i", 0.4295, 0.8688, 0.3571], ["O", "2i", 0.4414, 0.5548, 0.2009]]}}, "notes_on_the_results": {"notes": ["Through its 8 O, Ca shares edges with 1 Ca, 1 Co and 2 P, and corners with 2 Ca, 4 Co and 4 P. Through its 4 O, Co1 shares corners with 3 Ca, 1 Co (Co–O–Co 114°) and 4 P. Through its 5 O, Co2 shares edges with 1 Ca, 1 Co and 1 P, and corners with 1 Ca, 1 Co (Co–O–Co 114°) and 3 P. Through its 4 O, P1 shares edges with 1 Ca and 1 Co, and corners with 2 Ca and 3 Co. Through its 4 O, P2 shares an edge with 1 Ca, and corners with 2 Ca and 4 Co.", "Another structure of this formula, one from the Materials Project in space group C2/c, lies 6 meV per atom above the crystal.", "Its opposed Co moments are equal, as in an antiferromagnet, and it counts as ferrimagnetic only because no symmetry relates their sites.", "Occupations of the d shells' natural orbitals, out of 1 for each spin, with U = 2.3 eV on Co: Co1, majority 1.00 × 3, 0.99 × 2 and minority 1.00 × 2, 0.09 × 2, 0.07; Co2, majority 1.00 × 3, 0.99 × 2 and minority 0.99 × 2, 0.11, 0.08, 0.07.", "The electrons with a U may settle in several states, and this is the lowest that a search found in this cell.", "The band gap runs from the top of the valence bands at a point near k = (0.13, −0.08, 0.2) in the spin of the negative moments to the bottom of the conduction bands at Γ in the other. At their nearest, the two edges' k-points lie 0.25 Å⁻¹ apart. The least direct gap within one spin lies at a point near k = (0.4, −0.25, 0.27). Here k is in the reciprocal axes of the conventional cell."]}, "run_times": {"relaxation_and_ground_state": ["The learned potential PET-OMat, first guess at the structure, which DFT may not use (26 atoms): 14 s on 4 vCPUs (AMD EPYC).", "r²SCAN+U single point, 47 runs: from 11 s (26 atoms, 45 k-points, light settings) to 95 s (52 atoms, 64 k-points, spin-polarised) on 16 vCPUs (AMD EPYC), summing to 19 min.", "r²SCAN+U single point, 2 runs (26 atoms, 16 k-points, spin-polarised, light settings): 22 to 23 s each on 4 vCPUs (AMD EPYC).", "r²SCAN+U search for the lowest filling of the orbitals, 2 runs (26 atoms, 12 k-points, spin-polarised, light settings): 41 s to 2.6 min each on 4 vCPUs (AMD EPYC).", "r²SCAN+U relaxation (26 atoms, 40 k-points, spin-polarised, 6 steps): 29 s on 16 vCPUs (AMD EPYC).", "r²SCAN+U single point with band energies, 2 runs (26 atoms, 128 k-points, spin-polarised): 45 s (bands at 147 k-points) and 49 s (bands at 61 k-points) on 16 vCPUs (AMD EPYC).", "Together these used 6.0 vCPU-hours."]}}